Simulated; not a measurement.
{"formula": "Tl3Ac2BiS6", "space_group": "C2/m", "property": "refractive index and optical absorption", "method": {"name": "r²SCAN with spin–orbit coupling, by independent particles, with the shift that would give HSE06's gap without the coupling, and without excitons, local fields or phonons", "program": "dft", "known_error": "In our tests it missed 15 measured gaps of compounds of Tl, Pb or Bi by 0.4 eV on average, mostly too low, and eight refractive indices were 4% too high."}, "notes": ["Each transition is smeared by 0.1 eV, which limits how well an onset is placed.", "The remaining notes are on the crystal's structure and ground state.", "Without spin–orbit coupling, the gap in r²SCAN+rVV10 of a compound of Pb, Bi or Po can be far wider than the real one, as it is in PbTe and Bi₂Te₃.", "With spin–orbit coupling a gap in r²SCAN+rVV10 is usually too narrow, so it needn't be nearer the real one than the gap without."], "caution": "Some of these results are doubtful; see the notes after them.", "structure": {"cell": {"a": 7.461, "b": 12.905, "c": 7.741, "beta": 108.7}, "sites": [["Tl", "2a", 0, 0, 0], ["Tl", "4g", 0, 0.3324, 0], ["Bi", "2d", 0, 0.5, 0.5], ["Ac", "4h", 0, 0.1666, 0.5], ["S", "4i", 0.2518, 0, 0.7175], ["S", "8j", 0.2311, 0.3398, 0.7122]], "relaxed_in": "r²SCAN+rVV10", "starting_structure": "a calculated one from the Alexandria database"}, "values": {"refractive_index_at_long_wavelengths": 2.86, "electronic_permittivity": 8.19, "refractive_index_at_589_nm": 3.62, "refractive_index_at_589_nm_by_polarisation": {"along b": 3.52, "at 47° from a": 3.58, "at 29° from c": 3.75}, "birefringence_at_long_wavelengths": 0.018, "birefringence_at_589_nm": 0.232, "abbe_number": null, "onset_of_direct_absorption_at_1_per_μm_eV": 2.07, "onset_above_band_gap_eV": 0.52, "onset_of_direct_absorption_at_10_per_μm_eV": 2.26, "direct_absorption_at_589_nm_per_μm": 1.7, "efficiency_of_an_ideal_solar_cell_0.5_μm_thick_by_direct_absorption_percent": 15.2}, "ground_state": {"method": "r²SCAN+rVV10", "program": "dft", "energy_above_hull_meV_per_atom": 40, "magnetic_order": "none"}, "notes_on_the_results": {"notes": ["Every transition is moved up by 0.32 eV, which without the coupling would make the least direct gap 2.46 eV, as in HSE06. The coupling narrows r²SCAN's least direct gap by 0.44 eV, to 1.70 eV, which the shift makes 2.02 eV. It narrows r²SCAN's band gap by 0.42 eV, and the same change turns the 1.97 eV in HSE06 into 1.55 eV.", "The absorption at 589 nm is rough: near that height above the edge, a sum on this k-mesh without the coupling can give over three times the converged absorption. The absorption that is given below without the coupling is the converged one.", "The polarisations' onsets lie close together: their spread, from where one reaches 1 per μm to where all do, is 0.06 eV.", "Up to 9 eV, the mean ε₂, smoothed by 0.1 eV, has a peak of 11 at 4.6 eV.", "Light of 589 nm lies above the direct gap, so the index there is the real part of a complex one, which we haven't tested and which can change fast with the wavelength. The mean index rises by 0.1237 from 656 to 486 nm, for an Abbe number of 21.2, which doesn't count, since the crystal absorbs at or near those wavelengths.", "Sunlight (AM1.5G) offers 27.1 mA/cm² above the band gap of 1.55 eV, of which a film 500 nm thick on a mirror, with no reflection at its front, absorbs 13.3 by direct transitions. With only the radiative loss of a perfect absorber with that gap, a film's efficiency would be 15.2%. With so indirect a gap a real film also absorbs with a phonon's help, as silicon does, and could be far more efficient.", "Without the coupling, by the same functional and shift, absorption would reach 1 per μm at 2.57 eV, which is 0.60 eV above its band gap of 1.97 eV; the spread between polarisations would be 0.20 eV; the index at 589 nm would be 3.09; a film's efficiency would be 8.6%."]}, "run_times": {"this_property": ["r²SCAN single point, 2 runs (12 atoms): 11 s (3×3×3 k-mesh) and 50 s (5×5×5 k-mesh) on 4 vCPUs (Intel Xeon).", "r²SCAN single point with band energies (12 atoms, 3×3×3 k-mesh, bands at 70 k-points): 8 s on 16 vCPUs (AMD EPYC).", "r²SCAN single point with band energies, 2 runs (12 atoms, 3×3×3 k-mesh): 18 s (bands at 15 k-points) and 33 s (bands at 29 k-points) on 4 vCPUs (Intel Xeon).", "HSE06 single point with band energies (12 atoms, 3×3×3 k-mesh, bands at 8 k-points): 31 s on 32 vCPUs (Intel Xeon).", "r²SCAN+SOC single point with band energies (12 atoms, 3×3×3 k-mesh, with a search for the band edges over many further k-points): 8.2 min on 16 vCPUs (Intel Xeon).", "r²SCAN+SOC single point with independent-particle optics (12 atoms, 30 k-points, 810-point k-mesh for the optics, 174 empty bands): 48 min on 32 vCPUs (Intel Xeon).", "r²SCAN single point with independent-particle optics (12 atoms, 30 k-points, 810-point k-mesh for the optics, 87 empty bands): 2.6 min on 16 vCPUs (Intel Xeon).", "r²SCAN single point with independent-particle optics (12 atoms, 60 k-points, 87 empty bands, k·p interpolation between the k-points): 22 min on 4 vCPUs (Intel Xeon).", "Together these used 30 vCPU-hours."]}}